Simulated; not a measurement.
{"formula": "Nb2VRh", "space_group": "Ama2", "property": "relaxed structure and formation energy", "method": {"name": "r²SCAN", "program": "dft", "known_error": "On alloys and other crystals with few anions or none in our tests, it missed measured formation enthalpies by 0.05 eV per atom and volumes by 1.5% on average. Its competing phases and elements may have used any of our builds. Put on one zero, their energies agreed within 0.13 meV per atom in nine of ten, but about one magnetic run in fifty ended in another state."}, "notes": ["A learned potential took the relaxation's first steps, and DFT finished it. No distortion of lower symmetry was looked for, except any that an order of spins or orbitals brings, so the crystal may be unstable against one.", "The hull is built from a list of measured and predicted phases of these elements, in the same method. Most of those were relaxed by a learned potential and then loosely by DFT, which in a few left the potential's cell as it was.", "In our tests the cohesive energies of 22 transition metals missed by 0.4 eV per atom on average, and a compound carries its elements' errors in proportion.", "The states at the Fermi level are averaged over about 0.1 eV.", "A label such as Nb1 counts that element's sites, in the structure's order.", "The formation energy is relative to bcc Nb, bcc V and fcc Rh.", "Our list of phases has no other structure of this formula, so none was compared."], "structure": {"cell": {"a": 5.065, "b": 7.095, "c": 7.073}, "sites": [["Nb", "4a", 0, 0, 0], ["Nb", "4b", 0.25, 0.1244, 0.3828], ["V", "4b", 0.25, 0.3759, 0.1313], ["Rh", "4b", 0.25, 0.248, 0.7541]], "relaxed_in": "r²SCAN", "before_relaxation": {"source": "a calculated one from the Open Quantum Materials Database", "space_group": "Ama2", "cell": {"a": 5.096, "b": 7.113, "c": 7.093}, "sites": [["Nb", "4a", 0, 0, 0], ["Nb", "4b", 0.25, 0.125, 0.3817], ["V", "4b", 0.25, 0.3764, 0.1307], ["Rh", "4b", 0.25, 0.247, 0.7538]]}}, "values": {"formation_energy_eV_per_atom": -0.288, "energy_above_hull_meV_per_atom": 44, "cohesive_energy_eV_per_atom": 6.03, "band_gap_eV": 0.0, "states_at_fermi_level_per_eV_per_atom": 0.59, "unenhanced_sommerfeld_coefficient_mJ_per_K2_per_mol_of_atoms": 1.38, "density_g_per_cm3": 8.88, "volume_Å3_per_atom": 15.88, "magnetic_order": "none", "dimensions_of_bonding": 3, "is_polar": true, "nearest_neighbours_Å": {"Nb–V": 2.49, "Nb–Nb": 2.53, "Nb–Rh": 2.77}, "neighbours": {"Nb1": "6 Nb (2 at 2.53, 2 at 3.06 and 2 at 3.12 Å), 4 Rh (2 at 2.78 and 2 at 2.83 Å) and 4 V (2 at 3.03 and 2 at 3.09 Å)", "Nb2": "4 V (1 at 2.49, 1 at 2.52 and 2 at 3.08 Å), 4 Rh (1 at 2.77, 1 at 2.82 and 2 at 2.84 Å) and 6 Nb (2 at 3.06, 2 at 3.09 and 2 at 3.12 Å)", "V": "8 Nb (2 at 2.49 to 2.52 and 6 at 3.03 to 3.09 Å), 4 Rh (1 at 2.78 and 3 at 2.82 Å) and 2 V at 3.08 Å", "Rh": "8 Nb at 2.77 to 2.84 Å and 4 V (1 at 2.78 and 3 at 2.82 Å) [icosahedron]"}, "lowest_mixture_of_other_formulas": [{"formula": "Nb3Rh", "space_group": "Pm-3n", "share_of_atoms": 0.667, "formation_energy_eV_per_atom": -0.315, "structure_is_from": "the Materials Project"}, {"formula": "V3Rh", "space_group": "Pm-3n", "share_of_atoms": 0.333, "formation_energy_eV_per_atom": -0.365, "structure_is_from": "the Materials Project"}], "energy_above_that_mixture_meV_per_atom": 44}, "notes_on_the_results": {"notes": ["No lower state came from starting with parallel or opposed spins."]}, "run_times": {"relaxation_and_ground_state": ["The learned potential PET-OMat, first guess at the structure, which DFT may not use (8 atoms): 7 s on 4 vCPUs (Intel Xeon).", "r²SCAN single point, 8 runs (8 atoms): from 12 s (250 k-points, light settings) to 48 s (250 k-points, spin-polarised, light settings) on 4 vCPUs (AMD EPYC), summing to 3.2 min.", "r²SCAN single point, 4 runs (16 atoms, 128 k-points, spin-polarised, light settings): 16 to 36 s each on 16 vCPUs (AMD EPYC), summing to 1.7 min.", "r²SCAN relaxation (8 atoms, 288 k-points, 4 steps): 13 s on 16 vCPUs (AMD EPYC).", "r²SCAN single point with band energies (8 atoms, 360 k-points, bands at 275 k-points): 14 s on 16 vCPUs (AMD EPYC).", "Together these used 48 vCPU-minutes."]}}